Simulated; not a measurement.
{"formula": "C10H10Cl6OZr", "space_group": "P-1", "property": "orbital make-up of the electronic states", "method": {"name": "r²SCAN+rVV10, with Löwdin's projections of the states", "program": "our DFT code", "known_error": "In our tests on 61 crystals, our DFT code and VASP agreed within 0.05 eV on a centre and 1 point on a share nine times in ten, but another choice of orbitals often changes a share by 10 to 60% of itself, and typically moves a centre by 0.1 eV, or by 0.3 for an early metal's d and 0.7 for a metal's p."}, "notes": ["Our DFT code projects the states on free atoms' orbitals, made orthogonal by Löwdin's method, and our own script averages over energy, so counts and shares are approximate.", "A shell's centre is the mean energy of the middle 80% of its filled states, over all its element's atoms, and its marks are the means around their 10% and 90% points. Its count includes its share of the bonds, so a formally empty shell has one too.", "What a shell has below the lowest energy that is counted, as in the 2s bands of N, O and F, is left out, so its count can be short.", "Energies are from the valence-band top, and states are counted down to −12 eV. A shell may have gaps between its marks, so its centre is a mean and needn't be a level. Weight in a distant band can pull a mark far out, and the centre too.", "The shares of the highest filled and the lowest empty state are means over any states that are degenerate with them. Those within 0.3 eV can differ, since a flatter band nearby can outweigh that state.", "The rest of the states lies in shells that aren't named, such as most elements' outer s, or in no orbital, as between the atoms. Most metals' empty p shells aren't projected on, so their neighbours' counts and shares take in part of that weight.", "The remaining notes are on the crystal's structure and ground state.", "In a crystal of molecules, the gap in r²SCAN+rVV10 was typically 35 to 45% narrower than by G₀W₀ in our tests."], "structure": {"cell": {"a": 9.188, "b": 9.608, "c": 9.963, "alpha": 65.28, "beta": 74.63, "gamma": 85.19}, "sites": [["Zr", "2i", 0.1698, 0.1587, 0.4218], ["H", "2i", 0.0422, 0.1658, 0.8322], ["H", "2i", 0.105, 0.1791, 0.0557], ["H", "2i", 0.1819, 0.7053, 0.2509], ["H", "2i", 0.1646, 0.4686, 0.7366], ["H", "2i", 0.2701, 0.6375, 0.6145], ["H", "2i", 0.3147, 0.4184, 0.9132], ["H", "2i", 0.352, 0.5684, 0.1143], ["H", "2i", 0.4174, 0.5907, 0.7921], ["H", "2i", 0.3957, 0.9176, 0.1987], ["H", "2i", 0.4946, 0.9087, 0.3365], ["C", "2i", 0.0061, 0.2328, 0.018], ["C", "2i", 0.0294, 0.774, 0.1054], ["C", "2i", 0.0803, 0.6641, 0.7763], ["C", "2i", 0.0899, 0.6867, 0.9068], ["C", "2i", 0.1574, 0.7009, 0.1522], ["C", "2i", 0.2086, 0.5726, 0.7334], ["C", "2i", 0.2196, 0.6153, 0.9513], ["C", "2i", 0.2535, 0.6224, 0.0761], ["C", "2i", 0.3029, 0.541, 0.8486], ["C", "2i", 0.4896, 0.8709, 0.2492], ["O", "2i", 0.0215, 0.2875, 0.2932], ["Cl", "2i", 0.0815, 0.9386, 0.3635], ["Cl", "2i", 0.204, 0.3537, 0.4982], ["Cl", "2i", 0.302, 0.964, 0.5859], ["Cl", "2i", 0.3418, 0.0629, 0.8989], ["Cl", "2i", 0.3722, 0.2257, 0.1959], ["Cl", "2i", 0.4675, 0.6677, 0.3356]], "relaxed_in": "r²SCAN+rVV10", "starting_structure": "a measured one from the Crystallography Open Database"}, "values": {"filled_shells": {"Zr 4d": {"electrons_per_atom": 2.0, "centre_eV": -2.66, "lower_mark_eV": -5.1, "upper_mark_eV": -1.6}, "H 1s": {"electrons_per_atom": 0.7, "centre_eV": -4.97, "lower_mark_eV": -9.8, "upper_mark_eV": -1.8}, "C 2p": {"electrons_per_atom": 2.8, "centre_eV": -4.18, "lower_mark_eV": -8.4, "upper_mark_eV": -0.6}, "O 2p": {"electrons_per_atom": 4.6, "centre_eV": -4.32, "lower_mark_eV": -8.3, "upper_mark_eV": -0.7}, "Cl 3p": {"electrons_per_atom": 5.3, "centre_eV": -1.75, "lower_mark_eV": -4.0, "upper_mark_eV": -0.7}}, "shares_within_0.3_eV_of_the_valence_band_top_percent": {"C 2p": 84, "Cl 3p": 9, "H 1s": 4, "O 2p": 2, "the rest": 1}, "shares_within_0.3_eV_of_the_conduction_band_bottom_percent": {"C 2p": 59, "Zr 4d": 22, "Cl 3p": 6, "O 2p": 6, "H 1s": 5, "the rest": 2}, "shares_of_the_highest_filled_state_percent": {"C 2p": 88, "Cl 3p": 5, "H 1s": 5, "O 2p": 1, "the rest": 1}, "shares_of_the_lowest_empty_state_percent": {"C 2p": 57, "Zr 4d": 23, "Cl 3p": 7, "O 2p": 6, "H 1s": 5, "the rest": 2}}, "ground_state": {"method": "r²SCAN+rVV10", "program": "our DFT code", "energy_above_hull_meV_per_atom": 117, "magnetic_order": "none"}, "run_times": {"this_property": ["Our DFT code, r²SCAN+rVV10 single point with density of states (56 atoms, 3×3×3 k-mesh, 7×7×7 k-mesh for the density of states): 4.3 min on 16 vCPUs (Intel Xeon)."]}}